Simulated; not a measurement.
{"formula": "MgFeSi4O10", "space_group": "P4/ncc", "property": "effective masses", "method": {"name": "r²SCAN+U without spin–orbit coupling or phonons, as the bare bands' conductivity masses, averaged over each edge's carriers at 300 K", "program": "The DFT code and BoltzTraP2 26.3.1"}, "notes": ["A carrier's mass is the harmonic mean over directions.", "The distance to the next band is the least at one k-point, among the states within 0.1 eV of the edge.", "A density-of-states mass is that of one band with both spins which would hold as many carriers.", "The moments are held in their order, which a real crystal may have lost at 300 K. Another order, even of nearly the same energy, can halve or double a heavy mass.", "Values are capped at 50 mₑ. A heavier mass is only rough, and the interpolation's noise can make it far too light.", "These masses can depend strongly on the U, and with the same U two codes differed by a quarter in one of our tests. Real carriers in such a crystal may hop as small polarons, which are left out.", "The remaining notes are on the crystal's structure and ground state.", "In our tests on oxides, the gap in r²SCAN with a U missed measured ones by 0.5 eV on average, and was about as often too wide as too narrow.", "r²SCAN+U can choose the wrong magnetic order, or give one to a crystal that really has none."], "caution": "Some of these results are doubtful; see the notes after them.", "structure": {"origin_choice": 2, "cell": {"a": 7.238, "c": 14.751}, "sites": [["Mg", "4b", 0.75, 0.25, 0], ["Fe", "4c", 0.25, 0.25, 0.0675], ["Si", "16g", 0.0107, 0.5895, 0.1446], ["O", "8f", 0.5591, 0.4409, 0.25], ["O", "16g", 0.0004, 0.1902, 0.8753], ["O", "16g", 0.0184, 0.6647, 0.4252]], "relaxed_in": "r²SCAN+U (U = 2.5 eV on Fe)", "starting_structure": "a calculated one from the Materials Project"}, "values": {"electron_mass_mₑ": 40, "electron_masses_by_direction_mₑ": {"in the ab plane": 28, "along c": "over 50"}, "electron_density_of_states_mass_mₑ": 11, "effective_density_of_conduction_states_at_300_K_per_cm3": 9.5e+20, "conduction_bottom_at": "Γ", "distance_to_the_next_conduction_band_of_its_spin_eV": 0.0, "distance_to_the_conduction_bottom_of_the_other_spin_eV": 0.05, "hole_mass_mₑ": "over 50", "hole_masses_by_direction_mₑ": {"in the ab plane": "over 50", "along c": "over 50"}, "hole_density_of_states_mass_mₑ": 18, "effective_density_of_valence_states_at_300_K_per_cm3": 1.9e+21, "valence_top_at": "Γ", "distance_to_the_next_valence_band_of_its_spin_eV": 0.0, "distance_to_the_valence_top_of_the_other_spin_eV": 0.42}, "ground_state": {"method": "r²SCAN+U", "program": "dft", "energy_above_hull_meV_per_atom": 60, "magnetic_order": "ferromagnetic", "kind_of_order_is_decided_in_this_method": false}, "notes_on_the_results": {"notes": ["Electrons, whose edge lies at Γ: 27.6 mₑ in the ab plane and 550 along c, with a harmonic mean of 40.4. Their density-of-states mass, that of one band with both spins which would hold as many carriers as all their valleys do, is 11.3 mₑ. At the edge's own wavevector, the next band of its spin lies 0.01 eV higher. Among the states within 0.1 eV of the edge, that vertical distance falls to zero. The other spin's edge lies about 0.05 eV higher.", "Holes, whose edge lies at Γ: 140 mₑ in the ab plane and 110 along c, with a harmonic mean of 130. Their density-of-states mass, that of one band with both spins which would hold as many carriers as all their valleys do, is 17.8 mₑ. At the edge's own wavevector, the next band of its spin lies 0.02 eV lower. Among the states within 0.1 eV of the edge, that vertical distance falls to zero. The other spin's edge lies about 0.42 eV lower.", "HSE06 puts a band edge in another valley, so the masses may differ from these.", "The remaining notes are on the crystal's structure and ground state.", "The magnetic order is undecided, since the lowest states are too close to rank with confidence."], "on_the_method": {"known_error": "We have no test on magnets or on bands as narrow as its electrons' and holes', whose masses depend strongly on the functional and the U, and whose real carriers often hop as small polarons."}}, "run_times": {"this_property": ["r²SCAN+U single point with band energies, 8 runs (64 atoms, 75 k-points, spin-polarised): from 59 s (bands at 15 k-points) to 5.3 min (bands at 160 k-points) on 16 vCPUs, summing to 23 min.", "BoltzTraP2, band interpolation and Boltzmann transport (64 atoms, 13 bands, 102 irreducible k-points): 4 s on 4 vCPUs (AMD EPYC).", "Together these used 6.2 vCPU-hours."]}}